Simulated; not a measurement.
{"formula": "AcRh(BO3)2", "space_group": "R-3", "property": "effective masses", "method": {"name": "r²SCAN without spin–orbit coupling or phonons, as the bare bands' conductivity masses, averaged over each edge's carriers at 300 K", "program": "The DFT code and BoltzTraP2 26.3.1", "known_error": "We have no test on the edges of a gap that may lie between d levels, whose masses depend strongly on the functional."}, "notes": ["A carrier's mass is the harmonic mean over directions.", "The distance to the next band is the least at one k-point, among the states within 0.1 eV of the edge.", "Spin–orbit coupling on its heavy atoms can change the masses markedly.", "Coordinates of k are in the reciprocal axes of the conventional cell.", "The remaining notes are on the crystal's structure and ground state.", "In our tests on compounds of Rh, Ir, Pd, Pt or Au with oxygen or a halogen, the gap in r²SCAN was typically 30 to 50% narrower than HSE06's, which may itself be too wide."], "caution": "Some of these results are doubtful; see the notes after them.", "values": {"electron_mass_mₑ": 2.0, "electron_masses_by_direction_mₑ": {"in the ab plane": 1.8, "along c": 2.8}, "electron_density_of_states_mass_mₑ": 4.5, "effective_density_of_conduction_states_at_300_K_per_cm3": 2.4e+20, "conduction_bottom_at": "zone-boundary point k = (0, 0.5, 1)", "distance_to_the_next_conduction_band_eV": 0.49, "hole_mass_mₑ": 2.8, "hole_masses_by_direction_mₑ": {"in the ab plane": 2.8, "along c": 2.9}, "hole_density_of_states_mass_mₑ": 6.6, "effective_density_of_valence_states_at_300_K_per_cm3": 4.3e+20, "valence_top_at": "zone-boundary point k = (0.5, 0, 0.5)", "distance_to_the_next_valence_band_eV": 0.1}, "structure": {"cell": {"a": 4.952, "c": 16.695}, "sites": [["Rh", "3a", 0, 0, 0], ["Ac", "3b", 0, 0, 0.5], ["B", "6c", 0, 0, 0.2668], ["O", "18f", 0.0346, 0.4175, 0.4053]], "relaxed_in": "r²SCAN", "starting_structure": "a calculated one from the Alexandria database"}, "ground_state": {"method": "r²SCAN", "program": "dft", "energy_above_hull_meV_per_atom": 50, "magnetic_order": "none"}, "notes_on_the_results": {"notes": ["The gap of these bands, 2.22 eV, is well under HSE06's with spin–orbit coupling, 3.78, but HSE06 can overstate the gaps of such compounds, so either may be the nearer."]}, "run_times": {"this_property": ["r²SCAN single point with band energies (10 atoms, 81 k-points, bands at 114 k-points): 12 s on 4 vCPUs (Intel Xeon).", "r²SCAN single point with band energies, 4 runs (10 atoms, 81 k-points): from 6 s to 15 s (both of those: bands at 320 k-points) on 16 vCPUs, summing to 41 s.", "BoltzTraP2, band interpolation and Boltzmann transport (10 atoms, 5 bands, 552 irreducible k-points): 13 s on 4 vCPUs (Intel Xeon).", "Together these used 13 vCPU-minutes."]}}